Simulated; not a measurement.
{"formula": "LiCdP", "space_group": "F-43m", "property": "the gap and the moments in a hybrid functional", "method": {"name": "a hybrid functional, starting from the crystal as relaxed in r²SCAN", "program": "dft", "settings": {"hybrid": "r2SCAN0"}, "run_in": "r²SCAN0", "as_run": ["The DFT code calculated the crystal as relaxed in r²SCAN, with no atom moved, in r²SCAN0, which has 25% exact exchange at every range, with the rest of exchange and correlation from r²SCAN."], "in_general": "Bands and any moments are made self-consistent in the hybrid from the ground state's magnetic order, with atoms held and without spin–orbit coupling. The less a crystal screens, the more exact exchange it needs. In our tests against 125 nonmagnetic solids' measured gaps, HSE06 was mostly nearer where PBE0 gave under 5 eV, which averaged 0.5 too wide. PBE0 was nearer above. Beyond 6.5 eV both fell short. The DFT code gives the levels and the moments, and our own scripts find the band edges among them."}, "notes": ["The DFT code calculated the crystal as relaxed in r²SCAN, with no atom moved, in r²SCAN0, which has 25% exact exchange at every range, with the rest of exchange and correlation from r²SCAN."], "values": {"band_gap_by_r²SCAN0_in_eV": 2.28}, "structure": {"cell": {"a": 6.092}, "sites": [["Li", "4a", 0, 0, 0], ["Cd", "4b", 0.5, 0.5, 0.5], ["P", "4c", 0.25, 0.25, 0.25]], "relaxed_in": "r²SCAN", "starting_structure": "a calculated one from the Open Quantum Materials Database"}, "notes_on_the_results": {"notes": ["Band gap (r²SCAN0): 2.28 eV, direct, at Γ. r²SCAN's own gap is 1.11 eV, and direct."]}, "run_times": {"this_calculation": ["r²SCAN0 single point with band energies (3 atoms, 7×7×7 k-mesh, bands at 2 k-points): 10 s on 16 vCPUs (AMD EPYC)."]}}